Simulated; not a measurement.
{"formula": "LiYbAlF6", "space_group": "P-31c", "property": "a calculation that gave no result", "of": {"calculation": "an absorption spectrum with spin–orbit coupling", "settings": {"gap": "HSE06", "wavelength": 589, "thickness": 500}}, "method": {"name": "an absorption spectrum with spin–orbit coupling, for the crystal as relaxed in r²SCAN", "program": "dft"}, "notes": ["The remaining notes are on the crystal's structure and ground state.", "r²SCAN binds trivalent Yb too weakly, by about 0.6 eV for each Yb atom beyond its usual error, and divalent YbCl₂ by 0.4, in our tests against measurement. It also puts Yb's filled 4f levels too high, which narrows the gap of a compound of divalent Yb or closes it.", "The ground state's two gaps alone don't show whether spin–orbit coupling has inverted the bands.", "With spin–orbit coupling a gap in r²SCAN is usually too narrow, unless the bands are inverted, so it needn't be nearer the real one than the gap without."], "caution": "The crystal's structure or ground state is in some doubt; see the notes after the results.", "structure": {"cell": {"a": 5.019, "c": 9.845}, "sites": [["Li", "2c", "1/3", "2/3", 0.25], ["Yb", "2b", 0, 0, 0], ["Al", "2d", "2/3", "1/3", 0.25], ["F", "12i", 0.0287, 0.3797, 0.6453]], "relaxed_in": "r²SCAN", "starting_structure": "a calculated one from the Materials Project"}, "ground_state": {"method": "r²SCAN", "program": "dft", "energy_above_hull_meV_per_atom": 0, "magnetic_order": "none"}, "notes_on_the_results": {"notes": ["With spin–orbit coupling r²SCAN's bands have no gap, against 0.25 eV without it, and a metal's spectrum with the coupling hasn't been set up here.", "The remaining notes are on the crystal's structure and ground state.", "In r²SCAN, a gap as narrow as this crystal's is often half the real one, or less."]}, "run_times": {"this_calculation": ["r²SCAN single point (18 atoms, 48 k-points): 7 s on 4 vCPUs (AMD EPYC).", "r²SCAN+SOC single point with band energies (18 atoms, 75 k-points, with a search for the band edges over many further k-points): 2.0 min on 16 vCPUs (AMD EPYC).", "Together these used 32 vCPU-minutes."]}}